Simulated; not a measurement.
{"series": "A free film of a compound in the phase monoclinic (P2₁/c) with (-101) faces, 7 layers of cations thick, at its crystal's own lattice, bare", "what_changes": "the compound", "about": "These values are gathered from the members' own records, and the series may have further members that aren't given here. A pair of members is compared in the methods that have both. The methods disagree on it if two put it in opposite orders, each by more than any stated margin, and it's otherwise too close to tell if one is within that margin. Signs are counted likewise. A percentage is null where the mean size is within the margin. Agreement between methods doesn't show that they're right.", "quantities": [{"quantity": "the mean surface energy of its two faces, in J/m²", "methods_and_checks": ["Single points, in VASP unless another code is named, on r²SCAN+rVV10 structures that the learned potential PET-MAD searched, at 0 K with static nuclei. One-shot HSE06 is HSE06's energy and levels on r²SCAN+rVV10's orbitals, without self-consistency. r²SCAN+rVV10's bare surface energies, as means over Wulff shapes, against 17 measured on oxides, nearly all by calorimetry on powders: 28% off on average (our mark is 25%), and 7 are too large in size; the changes between them are 79% off (mark 50%), and 37 of 49 go the right way. This missed our marks. The measurements disagree too: monoclinic ZrO2 has 3.45 J/m² by its heat of solution (Radha et al., 2009), and 1.93 by that of adsorbing water (Drazin and Castro, 2015). r²SCAN+rVV10's shifts of the outer atoms, against 18 from diffraction on TiO2, Al2O3, MgO and ZnO: 64% off on average (our mark is 40%), and 12 are too large in size; 16 of 18 have the right sign. This missed our marks. A search with twice the effort, from another seed, found a lower form, by over 0.02 J/m², in 0 of 40 bare films that keep their phase. The largest gain was 0.00 J/m², or 0% of their mean surface energy. The records give the forms so found, but a film with no such start may have missed as much."], "members": [{"member": "HfO2", "r²SCAN+rVV10": 1.848, "r²SCAN": 1.616, "PBEsol": 1.495, "LDA": 1.711, "one-shot HSE06": 1.474, "HSE06": 1.469}, {"member": "ZrO2", "r²SCAN+rVV10": 1.639, "r²SCAN": 1.454, "PBEsol": 1.327, "LDA": 1.496, "one-shot HSE06": 1.355, "HSE06": 1.354}, {"member": "Hf0.5Zr0.5O2", "r²SCAN+rVV10": 1.729, "r²SCAN": 1.536, "PBEsol": 1.401, "LDA": 1.569, "one-shot HSE06": 1.421, "HSE06": 1.418}], "agreement": {"margin": 0.02, "all methods": {"on_each_member's_sign": {"agree": 3, "disagree": 0}, "on_each_pair's_order": {"agree": 3, "disagree": 0}}, "r²SCAN against r²SCAN+rVV10": {"on_each_member's_sign": {"agree": 3, "disagree": 0}, "on_each_pair's_order": {"agree": 3, "disagree": 0}, "mean_difference": -0.203, "mean_absolute_difference_as_percent_of_the_mean_size": 11.7, "mean_absolute_difference_in_changes_between_members_as_percent_of_their_mean_size": 22.5}, "PBEsol against r²SCAN+rVV10": {"on_each_member's_sign": {"agree": 3, "disagree": 0}, "on_each_pair's_order": {"agree": 3, "disagree": 0}, "mean_difference": -0.331, "mean_absolute_difference_as_percent_of_the_mean_size": 19.0, "mean_absolute_difference_in_changes_between_members_as_percent_of_their_mean_size": 19.6}, "LDA against r²SCAN+rVV10": {"on_each_member's_sign": {"agree": 3, "disagree": 0}, "on_each_pair's_order": {"agree": 3, "disagree": 0}, "mean_difference": -0.147, "mean_absolute_difference_as_percent_of_the_mean_size": 8.4, "mean_absolute_difference_in_changes_between_members_as_percent_of_their_mean_size": 11.0}, "one-shot HSE06 against r²SCAN+rVV10": {"on_each_member's_sign": {"agree": 3, "disagree": 0}, "on_each_pair's_order": {"agree": 3, "disagree": 0}, "mean_difference": -0.322, "mean_absolute_difference_as_percent_of_the_mean_size": 18.5, "mean_absolute_difference_in_changes_between_members_as_percent_of_their_mean_size": 43.1}, "HSE06 against r²SCAN+rVV10": {"on_each_member's_sign": {"agree": 3, "disagree": 0}, "on_each_pair's_order": {"agree": 3, "disagree": 0}, "mean_difference": -0.325, "mean_absolute_difference_as_percent_of_the_mean_size": 18.7, "mean_absolute_difference_in_changes_between_members_as_percent_of_their_mean_size": 45.0}}}, {"quantity": "the film's energy over the compound's usual crystal, in meV per cation", "methods_and_checks": ["Single points, in VASP unless another code is named, on r²SCAN+rVV10 structures that the learned potential PET-MAD searched, at 0 K with static nuclei. One-shot HSE06 is HSE06's energy and levels on r²SCAN+rVV10's orbitals, without self-consistency. r²SCAN+rVV10's bare surface energies, as means over Wulff shapes, against 17 measured on oxides, nearly all by calorimetry on powders: 28% off on average (our mark is 25%), and 7 are too large in size; the changes between them are 79% off (mark 50%), and 37 of 49 go the right way. This missed our marks. The measurements disagree too: monoclinic ZrO2 has 3.45 J/m² by its heat of solution (Radha et al., 2009), and 1.93 by that of adsorbing water (Drazin and Castro, 2015). r²SCAN+rVV10's shifts of the outer atoms, against 18 from diffraction on TiO2, Al2O3, MgO and ZnO: 64% off on average (our mark is 40%), and 12 are too large in size; 16 of 18 have the right sign. This missed our marks. A search with twice the effort, from another seed, found a lower form, by over 0.02 J/m², in 0 of 40 bare films that keep their phase. The largest gain was 0.00 J/m², or 0% of their mean surface energy. The records give the forms so found, but a film with no such start may have missed as much."], "members": [{"member": "HfO2", "r²SCAN+rVV10": 571.6, "r²SCAN": 499.8, "PBEsol": 462.3, "LDA": 529.1, "one-shot HSE06": 456.0, "HSE06": 454.3}, {"member": "ZrO2", "r²SCAN+rVV10": 517.0, "r²SCAN": 458.6, "PBEsol": 418.5, "LDA": 471.8, "one-shot HSE06": 427.5, "HSE06": 427.2}, {"member": "Hf0.5Zr0.5O2", "r²SCAN+rVV10": 540.3, "r²SCAN": 479.7, "PBEsol": 437.8, "LDA": 490.2, "one-shot HSE06": 443.9, "HSE06": 443.1}], "agreement": {"margin": 3.0, "all methods": {"on_each_member's_sign": {"agree": 3, "disagree": 0}, "on_each_pair's_order": {"agree": 3, "disagree": 0}}, "r²SCAN against r²SCAN+rVV10": {"on_each_member's_sign": {"agree": 3, "disagree": 0}, "on_each_pair's_order": {"agree": 3, "disagree": 0}, "mean_difference": -63.6, "mean_absolute_difference_as_percent_of_the_mean_size": 11.7, "mean_absolute_difference_in_changes_between_members_as_percent_of_their_mean_size": 24.5}, "PBEsol against r²SCAN+rVV10": {"on_each_member's_sign": {"agree": 3, "disagree": 0}, "on_each_pair's_order": {"agree": 3, "disagree": 0}, "mean_difference": -103.0, "mean_absolute_difference_as_percent_of_the_mean_size": 19.0, "mean_absolute_difference_in_changes_between_members_as_percent_of_their_mean_size": 19.8}, "LDA against r²SCAN+rVV10": {"on_each_member's_sign": {"agree": 3, "disagree": 0}, "on_each_pair's_order": {"agree": 3, "disagree": 0}, "mean_difference": -45.9, "mean_absolute_difference_as_percent_of_the_mean_size": 8.5, "mean_absolute_difference_in_changes_between_members_as_percent_of_their_mean_size": 13.9}, "one-shot HSE06 against r²SCAN+rVV10": {"on_each_member's_sign": {"agree": 3, "disagree": 0}, "on_each_pair's_order": {"agree": 3, "disagree": 0}, "mean_difference": -100.0, "mean_absolute_difference_as_percent_of_the_mean_size": 18.5, "mean_absolute_difference_in_changes_between_members_as_percent_of_their_mean_size": 47.8}, "HSE06 against r²SCAN+rVV10": {"on_each_member's_sign": {"agree": 3, "disagree": 0}, "on_each_pair's_order": {"agree": 3, "disagree": 0}, "mean_difference": -101.0, "mean_absolute_difference_as_percent_of_the_mean_size": 18.7, "mean_absolute_difference_in_changes_between_members_as_percent_of_their_mean_size": 50.4}}}, {"quantity": "the film's gap, in eV", "methods_and_checks": ["Single points, in VASP unless another code is named, on r²SCAN+rVV10 structures that the learned potential PET-MAD searched, at 0 K with static nuclei. One-shot HSE06 is HSE06's energy and levels on r²SCAN+rVV10's orbitals, without self-consistency. The crystals' ionisation energies in HSE06, one-shot or self-consistent, against 9 from photoemission on oxides and GaN: 7% off on average (our mark is 10%), and 3 are too large in size; the changes between them are 71% off (mark 50%), and 24 of 27 go the right way. This missed our marks. A search with twice the effort, from another seed, found a lower form, by over 0.02 J/m², in 0 of 40 bare films that keep their phase. The largest gain was 0.00 J/m², or 0% of their mean surface energy. The records give the forms so found, but a film with no such start may have missed as much. One-shot gaps are wider than self-consistent ones by 10% in TiO2, 32% in CeO2, and within 5% of them in our other compounds that had both."], "members": [{"member": "HfO2", "r²SCAN+rVV10": 4.55, "one-shot HSE06": 5.76, "HSE06": 5.64}, {"member": "ZrO2", "r²SCAN+rVV10": 4.39, "one-shot HSE06": 5.59, "HSE06": 5.48}, {"member": "Hf0.5Zr0.5O2", "r²SCAN+rVV10": 4.48, "one-shot HSE06": 5.7, "HSE06": 5.59}], "agreement": {"margin": 0.05, "all methods": {"on_each_member's_sign": {"agree": 3, "disagree": 0}, "on_each_pair's_order": {"agree": 2, "disagree": 0, "too_close_to_tell": 1}}, "one-shot HSE06 against r²SCAN+rVV10": {"on_each_member's_sign": {"agree": 3, "disagree": 0}, "on_each_pair's_order": {"agree": 3, "disagree": 0}, "mean_difference": 1.21, "mean_absolute_difference_as_percent_of_the_mean_size": 27.0, "mean_absolute_difference_in_changes_between_members_as_percent_of_their_mean_size": 12.5}, "HSE06 against r²SCAN+rVV10": {"on_each_member's_sign": {"agree": 3, "disagree": 0}, "on_each_pair's_order": {"agree": 2, "disagree": 0, "too_close_to_tell": 1}, "mean_difference": 1.1, "mean_absolute_difference_as_percent_of_the_mean_size": 24.5, "mean_absolute_difference_in_changes_between_members_as_percent_of_their_mean_size": 12.5}}}, {"quantity": "the crystal's ionisation energy through the film's faces, as their mean, in eV", "methods_and_checks": ["Single points, in VASP unless another code is named, on r²SCAN+rVV10 structures that the learned potential PET-MAD searched, at 0 K with static nuclei. One-shot HSE06 is HSE06's energy and levels on r²SCAN+rVV10's orbitals, without self-consistency. The crystals' ionisation energies in HSE06, one-shot or self-consistent, against 9 from photoemission on oxides and GaN: 7% off on average (our mark is 10%), and 3 are too large in size; the changes between them are 71% off (mark 50%), and 24 of 27 go the right way. This missed our marks. A search with twice the effort, from another seed, found a lower form, by over 0.02 J/m², in 0 of 40 bare films that keep their phase. The largest gain was 0.00 J/m², or 0% of their mean surface energy. The records give the forms so found, but a film with no such start may have missed as much. One-shot gaps are wider than self-consistent ones by 10% in TiO2, 32% in CeO2, and within 5% of them in our other compounds that had both."], "members": [{"member": "HfO2", "r²SCAN+rVV10": 7.06, "one-shot HSE06": 7.8, "HSE06": 7.76}, {"member": "ZrO2", "r²SCAN+rVV10": 6.69, "one-shot HSE06": 7.42, "HSE06": 7.34}, {"member": "Hf0.5Zr0.5O2", "r²SCAN+rVV10": 6.7, "one-shot HSE06": 7.44, "HSE06": 7.37}], "agreement": {"margin": 0.05, "all methods": {"on_each_member's_sign": {"agree": 3, "disagree": 0}, "on_each_pair's_order": {"agree": 2, "disagree": 0, "too_close_to_tell": 1}}, "one-shot HSE06 against r²SCAN+rVV10": {"on_each_member's_sign": {"agree": 3, "disagree": 0}, "on_each_pair's_order": {"agree": 2, "disagree": 0, "too_close_to_tell": 1}, "mean_difference": 0.737, "mean_absolute_difference_as_percent_of_the_mean_size": 10.8, "mean_absolute_difference_in_changes_between_members_as_percent_of_their_mean_size": 2.7}, "HSE06 against r²SCAN+rVV10": {"on_each_member's_sign": {"agree": 3, "disagree": 0}, "on_each_pair's_order": {"agree": 2, "disagree": 0, "too_close_to_tell": 1}, "mean_difference": 0.673, "mean_absolute_difference_as_percent_of_the_mean_size": 9.9, "mean_absolute_difference_in_changes_between_members_as_percent_of_their_mean_size": 13.5}}}, {"quantity": "the mean surface stress, in N/m", "methods_and_checks": ["Single points, in VASP unless another code is named, on r²SCAN+rVV10 structures that the learned potential PET-MAD searched, at 0 K with static nuclei. One-shot HSE06 is HSE06's energy and levels on r²SCAN+rVV10's orbitals, without self-consistency. It hasn't been checked against measurements. A search with twice the effort, from another seed, found a lower form, by over 0.02 J/m², in 0 of 40 bare films that keep their phase. The largest gain was 0.00 J/m², or 0% of their mean surface energy. The records give the forms so found, but a film with no such start may have missed as much."], "members": [{"member": "HfO2", "r²SCAN+rVV10": 1.53}, {"member": "ZrO2", "r²SCAN+rVV10": -1.21}, {"member": "Hf0.5Zr0.5O2", "r²SCAN+rVV10": -1.21}]}]}